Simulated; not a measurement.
{"formula": "NaTl2NpBr6", "space_group": "P2_1/c", "property": "magnetic ground state among collinear orders", "method": {"name": "r²SCAN+U (U = 1 eV on Np)", "program": "dft", "known_error": "Our tests don't give its error for the magnetic order of a compound of Np or Pu, and it can choose the wrong order, or give one to a crystal that really has none."}, "notes": ["The moments are spins alone, and a site's is that within a sphere whose radius is about 0.4 of its atom's shortest bond.", "The values with spin–orbit coupling rest on a further run, with no atom moved and the spins started along c. All the others leave it out. A small change in an actinide's spin doesn't show that the coupling matters little.", "The moments on neptunium are the spins alone, without the orbital moment, which opposes the spin and is usually as large or larger. The real moments on neptunium, and their order, may be quite different, or they may vanish.", "With spin–orbit coupling a gap in r²SCAN+U is usually too narrow, so it needn't be nearer the real one than the gap without."], "caution": "Some of these results are doubtful; see the notes after them.", "values": {"magnetic_order": "ferromagnetic", "kind_of_order_is_decided_in_this_method": false, "net_moment_μB_per_formula_unit": 4.0, "magnetisation_T": 0.14, "site_moments_μB": {"Np": 3.77}, "with_spin_orbit": {"sizes_of_spin_moments_μB": {"Np": 3.65}, "net_spin_moment_μB_per_formula_unit": 3.88}, "without_it_on_the_same_k_points": {"sizes_of_spin_moments_μB": {"Np": 3.77}, "net_spin_moment_μB_per_formula_unit": 4.0}, "list_of_orders": [{"order": "parallel spins", "energy_meV_per_magnetic_atom": 0}, {"order": "spins opposed in all of the Np–Np pairs at 7.56 Å and none at 7.82 Å", "energy_meV_per_magnetic_atom": 0.1}, {"order": "spins opposed in all of the Np–Np pairs at 7.56 Å and all at 7.82 Å", "energy_meV_per_magnetic_atom": 0.1}, {"order": "spins opposed in none of the Np–Np pairs at 7.56 Å and half at 7.82 Å", "energy_meV_per_magnetic_atom": 0.1}]}, "structure": {"cell": {"a": 7.561, "b": 8.24, "c": 13.293, "beta": 123.52}, "sites": [["Na", "2a", 0, 0, 0], ["Tl", "4e", 0.2164, 0.0856, 0.7484], ["Np", "2d", 0.5, 0, 0.5], ["Br", "4e", 0.132, 0.1883, 0.4455], ["Br", "4e", 0.2677, 0.6968, 0.447], ["Br", "4e", 0.3652, 0.0327, 0.2499]], "relaxed_in": "r²SCAN+U (U = 1 eV on Np)", "starting_structure": "a calculated one from the Alexandria database"}, "ground_state": {"method": "r²SCAN+U", "program": "dft", "energy_above_hull_meV_per_atom": 24}, "notes_on_the_results": {"notes": ["By their coarse meshes of k-points, the list's energies can be several meV off.", "The magnetic order is undecided, since the lowest states are too close to rank with confidence. One of them has opposed spins and no net moment, and the values are for another. The spins lie 7.6 Å or more apart and hardly couple, so they would be paramagnetic at all but the lowest temperatures.", "This is the lowest state found from six collinear starts. The list's distances and energies, per Np, are from rougher runs with fewer k-points, on the structure relaxed from parallel spins. The list leaves out further states, from +0.1 up.", "The electrons with a U may settle in several states, and this is the lowest that a search found in this cell."]}}